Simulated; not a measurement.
{"formula": "Hg2TcI8", "space_group": "C2/m", "property": "relaxed structure and formation energy", "method": {"name": "r²SCAN+rVV10", "program": "dft", "known_error": "On crystals of molecules or chains in our tests, it missed measured formation enthalpies by 0.07 eV per atom and volumes by 3% on average. Its competing phases and elements may have used any of our builds. Put on one zero, their energies agreed within 0.13 meV per atom in nine of ten, but about one magnetic run in fifty ended in another state."}, "notes": ["The values with spin–orbit coupling rest on a further run, with no atom moved and the spins started along c. All the others leave it out.", "The hull is built from a list of measured and predicted phases of these elements, in the same method. Most of those were relaxed by a learned potential and then loosely by DFT, which in a few left the potential's cell as it was.", "In our tests the cohesive energies of 22 transition metals missed by 0.4 eV per atom on average, and a compound carries its elements' errors in proportion.", "The density takes Tc's mass number as 98.", "A label such as I1 counts that element's sites, in the structure's order.", "The formation energy is relative to solid Hg, hcp Tc and solid I₂.", "Our list of phases has no other structure of this formula, so none was compared.", "Technetium has no stable isotope, so this crystal is radioactive.", "Its gap is called direct or indirect in the zone of the magnetic cell, which is twice as large as the crystal's primitive cell and folds its bands.", "Its band edges weren't searched for again with spin–orbit coupling, so its gap with that may be too wide. Its two gaps alone don't show whether spin–orbit coupling has inverted the bands.", "Without a U, the gap in r²SCAN+rVV10 of a compound with moments on an open d shell can be several times too narrow.", "With spin–orbit coupling a gap in r²SCAN+rVV10 is usually too narrow, unless the bands are inverted, so it needn't be nearer the real one than the gap without.", "r²SCAN+rVV10 can choose the wrong magnetic order, or give one to a crystal that really has none."], "caution": "Some of these results are doubtful; see the notes after them.", "values": {"formation_energy_eV_per_atom": -0.232, "energy_above_hull_meV_per_atom": 47, "cohesive_energy_eV_per_atom": 2.03, "band_gap_eV": 0.7, "gap_is_direct": false, "least_direct_gap_eV": 0.77, "density_g_per_cm3": 5.93, "volume_Å3_per_atom": 38.54, "magnetic_order": "antiferromagnetic", "kind_of_order_is_decided_in_this_method": true, "net_moment_μB_per_formula_unit": 0.0, "formation_energy_with_spin_orbit_eV_per_atom": -0.227, "band_gap_with_spin_orbit_eV": 0.41, "dimensions_of_bonding": 1, "is_polar": false, "nearest_neighbours_Å": {"Hg–I": 2.7, "Tc–I": 2.73}, "neighbours": {"Hg": "4 I (1 at 2.70, 1 at 2.78 and 2 at 2.95 Å) [HgI₄, with angles of 83, 108, 114 and 119°]", "Tc": "6 I (4 at 2.73 and 2 at 2.76 Å) [TcI₆ octahedron]", "I1": "1 Tc at 2.76 Å and 1 Hg at 2.78 Å (Tc–I–Hg 115°)", "I2": "1 Hg at 2.70 Å", "I3": "1 Tc at 2.73 Å and 1 Hg at 2.95 Å (Tc–I–Hg 91°)"}, "lowest_mixture_of_other_formulas": [{"formula": "HgI2", "space_group": "Cmc2_1", "share_of_atoms": 0.545, "formation_energy_eV_per_atom": -0.332, "structure_is_from": "the Materials Project"}, {"formula": "TcI4", "space_group": "Pbca", "share_of_atoms": 0.455, "formation_energy_eV_per_atom": -0.215, "structure_is_by_analogy": true}], "energy_above_that_mixture_meV_per_atom": 47}, "structure": {"cell": {"a": 14.87, "b": 8.061, "c": 7.083, "beta": 87.19}, "sites": [["Hg", "4i", 0.1713, 0, 0.5379], ["Tc", "2a", 0, 0, 0], ["I", "4i", 0.1689, 0, 0.1458], ["I", "4i", 0.3379, 0, 0.6741], ["I", "8j", 0.0595, 0.2422, 0.755]], "relaxed_in": "r²SCAN+rVV10", "before_relaxation": {"source": "a calculated one from the Alexandria database", "space_group": "C2/m", "cell": {"a": 13.451, "b": 11.18, "c": 7.113, "beta": 97.91}, "sites": [["Hg", "4i", 0.206, 0, 0.636], ["Tc", "2a", 0, 0, 0], ["I", "4i", 0.1863, 0, 0.2253], ["I", "4i", 0.4022, 0, 0.7862], ["I", "8j", 0.0698, 0.1755, 0.7839]]}}, "notes_on_the_results": {"notes": ["DFT reaches this structure both by itself and after a learned potential has taken the relaxation's first steps. No distortion of lower symmetry was looked for, except any that an order of spins or orbitals brings, so the crystal may be unstable against one.", "The crystal's relaxation moved far from the starting structure.", "Through its 4 I, Hg shares an edge with 1 Tc, and a corner with 1 Tc. Through its 6 I, Tc shares edges with 2 Hg, and corners with 2 Hg.", "The strongest bonds, judged by their lengths, form chains, and the shortest contact between those is I–I at 3.93 Å."]}, "run_times": {"relaxation_and_ground_state": ["The learned potential PET-MAD, first guess at the structure, which DFT may not use (11 atoms): 12 s on 4 vCPUs (AMD EPYC).", "r²SCAN+rVV10 single point, 3 runs (11 atoms): from 24 s (24 k-points, spin-polarised) to 30 s (48 k-points, light settings) on 4 vCPUs (Intel Xeon), summing to 80 s.", "r²SCAN+rVV10 single point, 16 runs (spin-polarised): from 8 s (11 atoms, 48 k-points, light settings) to 37 s (11 atoms, 128 k-points) on 16 vCPUs, summing to 5.7 min.", "r²SCAN+rVV10 relaxation, 7 runs (spin-polarised): from 8 s (11 atoms, 30 k-points, 2 steps) to 2.9 min (22 atoms, 64 k-points, 6 steps) on 16 vCPUs (Intel Xeon), summing to 5.7 min.", "r²SCAN+rVV10 single point with band energies, 3 runs (22 atoms, spin-polarised): from 43 s (18 k-points, bands at 16 k-points) to 5.6 min (64 k-points, bands at 120 k-points) on 16 vCPUs (Intel Xeon), summing to 8.3 min.", "r²SCAN+rVV10+SOC single point with band energies (22 atoms, 18 k-points, bands at 16 k-points): 2.2 min on 16 vCPUs (Intel Xeon).", "Together these used 5.9 vCPU-hours."]}}